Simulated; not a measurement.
{"formula": "SrGa2Al", "space_group": "Pnma", "property": "optical response and colour of a metal", "method": {"name": "r²SCAN", "program": "dft", "known_error": "In our tests on 21 metals, its reflectance near 633 nm missed the measured one by 4 percentage points in the median, but by 19 to 28 in copper, TiN and AuAl₂, and in an earlier test by 38 in VN."}, "notes": ["The spectrum is that of independent particles, without local fields or spin–orbit coupling. The free electrons' damping isn't calculated, but taken as 0.1 eV. The transitions between bands are smeared by 0.1 eV, and their lifetimes, which would smooth peaks and dips, are left out.", "A reflectance is a flat surface's at normal incidence, and the colour is that of its mirror reflection in daylight. They and ε are means over polarisations. The film is free-standing and has that mean ε, and the sunlight is AM1.5G. The sphere is far smaller than the wavelength, and a value for a range is a mean over photon energy. The dip is the lowest clear local minimum from 390 to 750 nm, and its place is only rough.", "The lowest plasmon is taken as the first energy at which ε₁ rises through zero with an ε₂ under 2, or under 5 if that zero is sharp. The strongest peak of energy loss can lie far higher. Over 8 eV ε₁ often grazes zero, so the plasmon can be many eV wide, and another zero could have counted. Its energy hasn't been tested against measurement."], "values": {"unscreened_plasma_energy_of_free_electrons_eV": 3.25, "least_unscreened_plasma_energy_over_polarisations_eV": 1.93, "polarisation_of_plasmon_and_onset": "along b", "lowest_plasmon_eV": 12.67, "interband_onset_eV": null, "reflectance_percent": {"450 nm": 56, "550 nm": 55, "633 nm": 50, "650 nm": 50}, "permittivity_at_633_nm": {"ε1": 10, "ε2": 22}, "dip_in_reflectance": {"wavelength_nm": 740, "reflectance_percent": 49}, "interband_ε2": {"0.5 eV": 19, "0.75 eV": 16, "1 eV": 28, "1.25 eV": 20, "1.5 eV": 21, "2 eV": 22, "3 eV": 20, "5 eV": 6.1}, "colour_CIELAB": {"L*": 79, "a*": -2, "b*": -2, "C*": 3}, "sunlight_absorbed_by_an_opaque_piece_percent": 46, "daylight_through_a_10_nm_film_percent": 17, "width_of_hyperbolic_range_eV": 0.19, "absorption_of_a_small_sphere_in_water_um2_per_um3": {"400 to 700 nm": 11, "700 to 1350 nm": 5.1}, "mean_interband_ε2_from_800_to_2500_nm": 21}, "structure": {"cell": {"a": 7.578, "b": 4.195, "c": 11.474}, "sites": [["Sr", "4c", 0.1272, 0.25, 0.1361], ["Ga", "4c", 0.0413, 0.25, 0.6572], ["Ga", "4c", 0.2019, 0.25, 0.8511], ["Al", "4c", 0.1344, 0.25, 0.4382]], "relaxed_in": "r²SCAN", "starting_structure": "a calculated one from the Alexandria database"}, "ground_state": {"method": "r²SCAN", "program": "dft", "energy_above_hull_meV_per_atom": 12, "magnetic_order": "none"}, "notes_on_the_results": {"notes": ["The free electrons' plasma energy is 3.25 eV (1.9 along a, 4.9 along b and 2.0 along c). The plasmon is given for light polarised along b, where the crystal conducts best. That polarisation's ε₁ first rises through zero at 1.27 eV, but with an ε₂ of 14 that is too damped to count as a plasmon. The lowest zero that is sharp, or has little loss, is the plasmon at 12.67 eV.", "Up to 8 eV, the mean ε₂ of the transitions between bands has local peaks of 29 at 1.0 eV and 26 at 2.3 eV. For light polarised along b, the ε₂ of the transitions between bands is already over 1 at 0.3 eV, the lowest energy that is looked at, so no onset is given. A clear window, in which it stays under 1 just above the plasmon, is looked for only where the plasmon lies under 5 eV.", "The absorption of a small sphere of it in water has no strong, clear peak between 0.5 and 5 eV, but rises to 83 μm² per μm³ by 5 eV. The sphere's plasmon needs ε₁ near −3.5 and a small ε₂.", "From 0.58 eV to 0.77 eV the crystal is hyperbolic: ε₁ is negative for one polarisation and positive for another, and in both larger in size than ε₂. The loss matters least at 0.66 eV, where ε is 21 + 18i along a, −35 + 26i along b and 22 + 16i along c. Its lower end is set by the positive ε₁, and just beyond it ε is 17 + 18i along c. Its upper end is set by the negative ε₁, and just beyond it ε is −20 + 21i along b."]}, "run_times": {"this_property": ["r²SCAN single point with independent-particle optics (16 atoms, 168 k-points, 84-point k-mesh for the optics, 203 bands, k·p interpolation between the k-points): 2.7 min on 4 vCPUs (AMD EPYC)."]}}